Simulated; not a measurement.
{"formula": "Fe2Pd8Si", "space_group": "C2/m", "property": "band gap", "method": {"name": "HSE06, without phonons or spin–orbit coupling", "program": "dft", "known_error": "In our tests HSE06 closed several narrow gaps, of up to 0.3 eV, and an optical one of 0.75 eV. A zero can also be false where the real crystal has a lower symmetry."}, "notes": ["The remaining notes are on the crystal's structure and ground state.", "r²SCAN puts the magnetic metals Cr, Fe and Co too low in energy beside many of their compounds, so one that has been made can seem unstable, most of all where that element is among its competing phases.", "r²SCAN can give a metal moments that are too large, or that the real one lacks, and can choose the wrong order."], "structure": {"cell": {"a": 13.754, "b": 4.109, "c": 5.743, "beta": 102.28}, "sites": [["Fe", "4i", 0.2851, 0, 0.3386], ["Pd", "4i", 0.095, 0, 0.4465], ["Pd", "4i", 0.1667, 0, 0.9267], ["Pd", "4i", 0.3362, 0, 0.7753], ["Pd", "4i", 0.4653, 0, 0.235], ["Si", "2a", 0, 0, 0]], "relaxed_in": "r²SCAN", "starting_structure": "a calculated one from the Alexandria database"}, "values": {"band_gap_eV": 0.0}, "ground_state": {"method": "r²SCAN", "program": "dft", "energy_above_hull_meV_per_atom": 76, "band_gap_eV": 0.0, "magnetic_order": "ferromagnetic"}, "notes_on_the_results": {"notes": ["Neither spin has a gap at the Fermi level in HSE06."]}, "run_times": {"this_property": ["HSE06 single point with band energies (11 atoms, 135 k-points, bands at 14 k-points, spin-polarised): 5.0 min on 16 vCPUs (Intel Xeon).", "HSE06 single point (11 atoms, 135 k-points, spin-polarised): 3.3 min on 16 vCPUs (Intel Xeon).", "Together these used 2.2 vCPU-hours."]}}